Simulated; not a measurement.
{"material": "amorphous SiO₂/largely crystalline HfO₂ with an oxide layer of 75% Y and 25% Rb", "family": "dipole layers between amorphous silica and largely crystalline hafnia", "design": {"dopant": "Y", "codopant": "Rb", "share": 25}, "added_cations_1e14_per_cm2": {"Rb": 1.81, "Y": 5.44}, "method": "Learned potentials made this structure. NEP89 quenched the two films, and PET-MAD relaxed them, and then, with every mass set to 25 u, melted the middle of the stack at 5000 K, held it at 3200 K for 4.5 ps, cooled it to 1400 K in 9 ps and then to 100 K, and relaxed it. r²SCAN at 500 eV (PAW, Γ point, dipole correction) then relaxed it for up to 12 steps, towards 0.12 eV/Å. Atoms tagged 0 stayed where the potentials put them, and those tagged 2 moved as one body. The undoped stacks' and crystalline oxides' values were calculated beforehand in the DFT code, with the same PAW files. A threshold shift is the vacuum step of a blank, which is the same stack with a layer of HfO₂, less this stack's.", "check_against_measurements": "This method missed its check: for six elements, differences between mean shifts were 0.32 V off, where 0.25 was allowed and predicting no change gives 0.44. That supports a large change's direction, and not its size. The other quantities are unchecked. No measured shift was compared for Rb. Measured with Y alone, in other stacks: −0.14 V for 0.1 nm of its oxide, and −0.22 V for 0.7 nm (Zheng et al., IEEE Transactions on Electron Devices, 2022).", "limits": "There is no silicon channel, gate metal or fixed charge, and the layer was put at the interface by hand. The potentials have no explicit long-range electrostatics. PET-MAD's energies favour large dipoles more than r²SCAN's do, so it probably exaggerates differences between layers. The slab's free faces can set its gap. The melt's height is fixed by an assumed volume for each oxide, which the added thickness mostly repeats.", "note": "This is one small glass. Its step scatters from glass to glass by 0.6 to 1.2 V, depending on the layer, so only the mean of many is a prediction. A state's shares are as the DFT code divides it among the atoms, and another division would give other shares.", "zero_of_the_shifts": "The blank only adds HfO₂ to HfO₂, which should shift nothing, yet its vacuum step lies 0.26 ± 0.05 V from that of the stack with no layer, for an unknown cause. So the zero of these shifts is unsure by about that much, and those from the blank were mostly more negative than the measured ones.", "threshold_shift_of_all_cells_V": {"mean": -1.014, "standard_error": 0.09, "cells": 125, "mean_from_the_stack_with_no_layer": -0.749}, "r2SCAN": {"vacuum_step_hafnia_less_silica_eV": -0.196, "slab_gap_eV": 3.778, "highest_filled_state_shares": {"Si": 0.0, "O": 0.95, "Hf": 0.05, "Y": 0.0, "Rb": 0.0}, "lowest_empty_state_shares": {"Si": 0.09, "O": 0.62, "Hf": 0.13, "Y": 0.12, "Rb": 0.05}, "threshold_shift_V": -1.277, "largest_force_left_eV_per_angstrom": 0.06, "dopants": {"Rb": {"effective_coordination_number": 6.44, "oxygen_bond_angstrom": 2.869, "share_of_its_oxygens_on_Si": 0.79, "share_of_its_oxygens_on_Hf": 0.29}, "Y": {"effective_coordination_number": 4.89, "oxygen_bond_angstrom": 2.232, "share_of_its_oxygens_on_Si": 0.39, "share_of_its_oxygens_on_Hf": 0.61}}, "Si_O_Si_bridges": 44, "oxygens_on_one_Si": 8, "O_O_bonds": 0}, "structure_from_the_learned_potentials": {"cell_angstrom": [10.5, 10.5, 29.0], "elements": "Si Si O O O O O Si O O Si O O O Si O O O Si O O Si Si O O O O Si O O O O Si O Si O Si O Si O O O O O Si O Si Si Si O O Si Si O O O O O O Si O O O O O Si O Si Si O Si O O O O Hf O Hf Hf Hf O O O O O O Hf Hf Hf O O O Hf Hf Hf O O O O O Hf O O O O Hf Hf O O Hf O Hf O O O Hf Hf O O O Hf Hf O O Hf O Hf Hf O Hf O Hf O O O O O O O O O O O O Y Y O O Rb Y O Y O Y O O O O Rb Y O O", "tags": "000111010100000011001001000110110001111011011111100000000101101100010110222122122112112112122112112122221111222212121212121111222122111111112222111111111111111111", "positions_angstrom": [[7.484, 8.54, 6.185], [7.099, 0.85, 6.174], [1.597, 6.34, 5.843], [5.559, 7.21, 10.712], [3.75, 5.675, 9.496], [6.396, 8.002, 13.178], [4.735, 9.194, 8.852], [2.605, 8.921, 11.942], [6.748, 2.186, 5.308], [2.662, 10.274, 12.806], [2.865, 2.581, 6.31], [6.34, 3.605, 7.418], [8.898, 7.745, 6.232], [1.711, 3.65, 5.874], [1.023, 4.974, 6.485], [5.766, 0.5, 7.074], [9.778, 7.571, 10.958], [10.389, 4.374, 12.875], [5.43, 6.338, 5.949], [4.28, 2.982, 5.67], [5.281, 9.775, 11.524], [6.027, 9.98, 8.324], [9.657, 0.68, 8.004], [9.992, 2.343, 11.315], [5.428, 6.012, 7.564], [2.886, 7.628, 7.8], [1.308, 4.886, 8.087], [2.257, 5.066, 9.404], [9.825, 9.351, 13.28], [9.919, 5.189, 6.293], [6.506, 0.386, 9.606], [9.701, 6.805, 13.514], [6.574, 5.019, 8.201], [10.076, 2.051, 8.798], [5.82, 3.424, 5.877], [1.642, 1.215, 10.125], [5.404, 8.223, 11.958], [4.784, 4.914, 11.819], [10.234, 8.031, 12.483], [6.456, 7.503, 5.519], [4.164, 1.443, 10.087], [9.616, 4.985, 10.335], [7.07, 8.876, 7.734], [1.378, 6.129, 10.269], [5.062, 5.679, 10.462], [6.307, 4.885, 9.759], [10.094, 5.338, 14.143], [5.46, 0.757, 10.833], [0.027, 1.346, 10.146], [3.097, 2.569, 7.91], [2.08, 8.963, 5.714], [1.762, 10.338, 6.544], [2.645, 7.499, 6.195], [8.332, 1.097, 7.194], [2.472, 10.2, 7.988], [7.482, 9.965, 5.374], [10.321, 6.966, 8.244], [2.663, 8.875, 10.297], [4.007, 6.961, 5.506], [10.315, 6.436, 9.896], [3.858, 7.968, 12.574], [2.395, 1.121, 5.79], [9.825, 10.411, 9.528], [2.421, 3.617, 10.142], [0.201, 0.15, 6.874], [9.241, 6.435, 7.122], [7.943, 5.784, 7.814], [9.444, 3.892, 11.583], [3.154, 8.936, 8.722], [1.36, 7.981, 12.414], [2.836, 2.158, 9.508], [5.884, 4.93, 5.221], [5.548, 4.084, 21.762], [5.55, 7.585, 21.756], [8.076, 0.591, 21.956], [3.15, 8.234, 19.221], [8.073, 7.589, 21.953], [4.291, 0.584, 23.34], [4.794, 1.302, 19.884], [9.541, 4.087, 23.351], [2.821, 7.581, 21.946], [1.681, 5.769, 20.173], [1.523, 7.386, 18.159], [0.301, 0.597, 21.758], [6.735, 8.559, 18.491], [1.602, 9.267, 20.119], [4.293, 4.082, 23.345], [5.264, 4.491, 16.066], [0.073, 0.113, 19.59], [5.581, 2.336, 23.719], [3.737, 5.933, 15.673], [0.297, 4.085, 21.768], [9.542, 7.588, 23.34], [5.999, 6.593, 18.767], [8.5, 4.706, 17.099], [3.142, 2.33, 23.774], [7.354, 0.232, 16.873], [6.636, 2.183, 20.024], [0.333, 9.339, 23.702], [1.493, 1.224, 15.475], [1.71, 9.335, 22.235], [0.299, 7.583, 21.758], [2.825, 0.588, 21.949], [3.143, 9.332, 23.76], [6.871, 3.432, 16.919], [7.429, 1.845, 18.163], [3.241, 4.636, 19.326], [3.518, 2.748, 19.828], [8.392, 5.843, 23.773], [9.545, 0.588, 23.343], [5.552, 0.595, 21.76], [1.706, 2.335, 22.248], [4.241, 10.269, 15.625], [5.581, 9.336, 23.707], [7.093, 5.855, 20.077], [6.958, 5.837, 22.245], [1.97, 6.231, 16.489], [8.073, 4.088, 21.965], [2.078, 4.422, 17.673], [3.143, 5.837, 23.771], [5.395, 9.774, 17.293], [6.96, 9.339, 22.243], [9.124, 8.418, 16.07], [1.919, 7.995, 15.442], [8.533, 9.301, 17.752], [4.124, 6.581, 19.708], [4.29, 7.582, 23.335], [1.705, 5.832, 22.247], [8.394, 9.338, 23.771], [0.108, 6.924, 19.546], [0.332, 5.839, 23.719], [6.957, 2.338, 22.25], [6.128, 8.493, 15.819], [9.26, 2.882, 17.584], [4.043, 8.144, 17.426], [8.627, 0.509, 19.15], [9.687, 5.753, 18.291], [8.864, 5.065, 15.16], [4.317, 9.885, 19.317], [4.82, 4.874, 18.072], [8.394, 2.337, 23.779], [5.581, 5.836, 23.712], [0.333, 2.334, 23.722], [2.822, 4.084, 21.962], [0.46, 9.593, 15.395], [0.872, 2.328, 17.333], [9.588, 8.607, 19.347], [4.604, 3.054, 14.792], [7.412, 0.16, 13.884], [3.333, 1.196, 14.387], [5.837, 1.695, 12.071], [6.048, 3.71, 12.968], [5.394, 1.265, 17.98], [7.514, 7.134, 14.921], [0.029, 10.401, 17.48], [6.98, 6.058, 17.018], [1.064, 1.747, 19.334], [6.213, 5.312, 14.551], [2.49, 5.35, 12.846], [4.153, 8.098, 14.992], [7.975, 3.87, 12.151], [0.872, 5.292, 15.119]]}, "structure_after_r2SCAN": {"cell_angstrom": [10.5, 10.5, 29.0], "elements": "Si Si O O O O O Si O O Si O O O Si O O O Si O O Si Si O O O O Si O O O O Si O Si O Si O Si O O O O O Si O Si Si Si O O Si Si O O O O O O Si O O O O O Si O Si Si O Si O O O O Hf O Hf Hf Hf O O O O O O Hf Hf Hf O O O Hf Hf Hf O O O O O Hf O O O O Hf Hf O O Hf O Hf O O O Hf Hf O O O Hf Hf O O Hf O Hf Hf O Hf O Hf O O O O O O O O O O O O Y Y O O Rb Y O Y O Y O O O O Rb Y O O", "tags": "000111010100000011001001000110110001111011011111100000000101101100010110222122122112112112122112112122221111222212121212121111222122111111112222111111111111111111", "positions_angstrom": [[7.484, 8.54, 6.185], [7.099, 0.85, 6.174], [1.597, 6.34, 5.843], [5.479, 7.204, 10.58], [3.731, 5.594, 9.408], [6.316, 7.918, 13.047], [4.735, 9.194, 8.852], [2.502, 8.825, 11.881], [6.748, 2.186, 5.308], [2.519, 10.191, 12.703], [2.865, 2.581, 6.31], [6.34, 3.605, 7.418], [8.898, 7.745, 6.232], [1.711, 3.65, 5.874], [1.023, 4.974, 6.485], [5.766, 0.5, 7.074], [9.683, 7.479, 10.867], [10.368, 4.291, 12.736], [5.43, 6.338, 5.949], [4.28, 2.982, 5.67], [5.191, 9.738, 11.458], [6.027, 9.98, 8.324], [9.657, 0.68, 8.004], [9.966, 2.24, 11.3], [5.428, 6.012, 7.564], [2.886, 7.628, 7.8], [1.308, 4.886, 8.087], [2.233, 5.022, 9.41], [9.73, 9.261, 13.135], [9.919, 5.189, 6.293], [6.518, 0.369, 9.599], [9.605, 6.694, 13.383], [6.574, 5.019, 8.201], [10.076, 2.051, 8.798], [5.82, 3.424, 5.877], [1.643, 1.171, 10.089], [5.318, 8.18, 11.853], [4.73, 4.912, 11.754], [10.147, 7.928, 12.384], [6.456, 7.503, 5.519], [4.164, 1.431, 10.052], [9.63, 4.878, 10.207], [7.07, 8.876, 7.734], [1.36, 6.083, 10.274], [5.019, 5.658, 10.398], [6.296, 4.873, 9.748], [10.004, 5.227, 14.0], [5.44, 0.715, 10.8], [0.03, 1.293, 10.124], [3.097, 2.569, 7.91], [2.08, 8.963, 5.714], [1.762, 10.338, 6.544], [2.645, 7.499, 6.195], [8.332, 1.097, 7.194], [2.472, 10.2, 7.988], [7.482, 9.965, 5.374], [10.321, 6.966, 8.244], [2.598, 8.82, 10.245], [4.007, 6.961, 5.506], [10.303, 6.359, 9.852], [3.778, 7.891, 12.458], [2.395, 1.121, 5.79], [9.824, 10.383, 9.494], [2.38, 3.573, 10.152], [0.201, 0.15, 6.874], [9.241, 6.435, 7.122], [7.943, 5.784, 7.814], [9.421, 3.807, 11.467], [3.154, 8.936, 8.722], [1.272, 7.863, 12.324], [2.826, 2.134, 9.494], [5.884, 4.93, 5.221], [5.415, 3.862, 21.487], [5.417, 7.362, 21.481], [7.942, 0.369, 21.682], [3.05, 8.037, 19.016], [7.94, 7.367, 21.678], [4.158, 0.362, 23.065], [4.675, 1.113, 19.624], [9.408, 3.864, 23.077], [2.688, 7.359, 21.672], [1.566, 5.583, 19.901], [1.424, 7.256, 17.937], [0.168, 0.375, 21.483], [6.64, 8.388, 18.303], [1.479, 9.07, 19.854], [4.16, 3.86, 23.07], [5.187, 4.361, 15.882], [-0.041, -0.055, 19.355], [5.448, 2.114, 23.444], [3.641, 5.759, 15.478], [0.164, 3.862, 21.494], [9.408, 7.365, 23.066], [5.892, 6.423, 18.545], [8.4, 4.536, 16.902], [3.009, 2.108, 23.499], [7.248, 0.062, 16.649], [6.517, 1.984, 19.768], [0.2, 9.117, 23.428], [1.453, 1.091, 15.332], [1.577, 9.113, 21.96], [0.166, 7.361, 21.483], [2.692, 0.365, 21.674], [3.01, 9.11, 23.486], [6.774, 3.254, 16.669], [7.321, 1.674, 17.921], [3.142, 4.447, 19.111], [3.398, 2.541, 19.533], [8.259, 5.62, 23.498], [9.412, 0.366, 23.068], [5.419, 0.372, 21.485], [1.573, 2.112, 21.973], [4.176, 10.07, 15.416], [5.448, 9.113, 23.432], [7.007, 5.643, 19.802], [6.824, 5.615, 21.97], [1.894, 6.1, 16.314], [7.94, 3.866, 21.69], [1.998, 4.26, 17.449], [3.01, 5.615, 23.496], [5.294, 9.597, 17.103], [6.827, 9.117, 21.969], [9.065, 8.258, 15.862], [1.869, 7.847, 15.243], [8.425, 9.138, 17.527], [4.022, 6.382, 19.476], [4.157, 7.36, 23.06], [1.572, 5.61, 21.972], [8.261, 9.116, 23.496], [0.005, 6.772, 19.311], [0.199, 5.617, 23.444], [6.824, 2.116, 21.975], [6.076, 8.309, 15.673], [9.155, 2.714, 17.352], [3.97, 7.928, 17.223], [8.526, 0.342, 18.898], [9.617, 5.606, 18.029], [8.754, 4.885, 14.958], [4.192, 9.702, 19.068], [4.726, 4.687, 17.863], [8.261, 2.115, 23.504], [5.448, 5.614, 23.437], [0.2, 2.112, 23.447], [2.689, 3.861, 21.688], [0.421, 9.465, 15.223], [0.784, 2.204, 17.15], [9.477, 8.446, 19.108], [4.538, 2.937, 14.587], [7.362, 0.053, 13.812], [3.278, 1.078, 14.27], [5.843, 1.621, 12.035], [6.022, 3.655, 12.832], [5.273, 1.093, 17.726], [7.462, 7.001, 14.75], [-0.07, 10.246, 17.248], [6.876, 5.875, 16.808], [0.95, 1.584, 19.136], [6.113, 5.231, 14.369], [2.46, 5.166, 12.828], [4.121, 7.893, 14.831], [7.944, 3.816, 11.996], [0.763, 5.177, 14.982]]}, "run_times": ["melt and quench of 2 cells with the learned potential PET-MAD, 64 runs (162 atoms): 2,376 to 4,956 s each on 4 vCPUs (AMD EPYC, Intel Xeon).", "r²SCAN relaxation, 126 runs (162 atoms): 130 to 880 s each on 16 vCPUs (AMD EPYC, Intel Xeon).", "HSE06 single point, 4 runs (162 atoms): 788 to 1,684 s each on 16 vCPUs (Intel Xeon)."]}